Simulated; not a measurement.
{"formula": "TiNiSn", "space_group": "F-43m", "property": "sound speeds, the Debye temperature, and rough estimates of the thermal conductivity", "method": {"name": "Christoffel's equation for sound, starting from the crystal as relaxed in rev-vdW-DF2", "program": "VASP 6.6.1", "run_in": "rev-vdW-DF2", "by_quantity": ["Debye temperature, longitudinal speed of sound, transverse speed of sound: rev-vdW-DF2, from the elastic constants"], "in_general": "The elastic constants, from strained cells in the ground state's own method, give the speeds and the Debye temperature. Cahill's model gives the conductivity of a glass, and Slack's formula a rough one for the crystal, with no scattering calculated and the anharmonicity guessed from Poisson's ratio. In our test on 51 measured crystals, with r²SCAN's elastic constants, Slack's was typically off by a factor of 2.6, either way. The ground state's own program gives the stresses. Our own scripts fit the elastic constants to them, and apply the published formulas."}, "structure": {"cell": {"a": 5.914}, "sites": [["Ti", "4a", 0, 0, 0], ["Ni", "4c", 0.25, 0.25, 0.25], ["Sn", "4b", 0.5, 0.5, 0.5]], "relaxed_in": "rev-vdW-DF2", "starting_structure": "a calculated one from the Materials Project"}, "values": {"longitudinal_sound_speed_of_a_polycrystal_in_km/s": 5.55, "shear_sound_speed_of_a_polycrystal_in_km/s": 3.1, "Debye_mean_of_the_sound_speeds_in_km/s": 3.45, "highest_sound_speed_in_any_direction_in_km/s": 5.61, "lowest_sound_speed_in_any_direction_in_km/s": 3.04, "acoustic_impedance_of_a_polycrystal_in_MRayl": 40.1, "Debye_temperature_from_the_elastic_constants_in_K": 398, "least_lattice_thermal_conductivity_at_300_K_by_Cahill's_model_in_W/(m_K)": 0.87, "lattice_thermal_conductivity_at_300_K_by_Slack's_formula_in_W/(m_K)": 23.7}, "notes_on_the_results": {"notes": ["Sound, from the elastic constants by VASP's rev-vdW-DF2: in a polycrystal 5.55 km/s lengthwise and 3.10 in shear, from a bulk modulus of 130 GPa, a shear modulus of 69.6 GPa and a density of 7.24 g/cm³. Its acoustic impedance is 40.1 MRayl.", "The three waves' speeds in km/s are 5.61, 3.04 and 3.04 along a. Over all directions they range from 3.04 to 5.61.", "Debye temperature: 398 K, from a mean speed of 3.45 km/s, which is over the single crystal's directions and weights the slowest waves most.", "Cahill's model gives 0.87 W/(m K) at 300 K for the conductivity that its lattice would have as a glass, which is roughly the least that it could have.", "Slack's formula gives 24 W/(m K) at 300 K, for 3 atoms in the primitive cell and a Grüneisen parameter of 1.61, which is only guessed from Poisson's ratio, 0.27. No scattering of phonons was calculated."]}, "run_times": {"this_calculation": ["The learned potential PET-OMat, finite-difference Hessian to precondition DFT's relaxation, 2 runs (3 atoms): 11 to 12 s each on 4 vCPUs (AMD EPYC).", "VASP, rev-vdW-DF2 relaxation in a fixed cell for the elastic constants, 2 runs (3 atoms, 18×18×18 k-mesh, 2 steps): 5.7 to 6.1 min each on 16 vCPUs (Intel Xeon).", "Together these used 3.2 vCPU-hours."]}}